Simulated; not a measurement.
{"formula": "Na2Mg(CO3)2", "space_group": "R-3", "property": "relaxed structure and ground state", "method": {"name": "PBE+D3", "program": "dft", "in_general": "The crystal is relaxed with density functional theory in a plane-wave PAW code, using PBE+D3, with spin. That is PBE, a GGA functional, with the D3(BJ) correction for dispersion forces. DFT starts from a learned potential's guess (PET-MAD or PET-OMat) where that lies near the starting structure, and from the starting structure too where the guess goes far. A few collinear magnetic orders are tried wherever a moment survives, and the relaxation keeps the starting symmetry unless such an order lowers it. All this is at 0 K, for perfectly ordered crystals, without zero-point energy, spin–orbit coupling or a Hubbard U."}, "structure": {"cell": {"a": 4.952, "c": 16.346}, "sites": [["Na", "6c", 0, 0, 0.1989], ["Mg", "3a", 0, 0, 0], ["C", "6c", 0, 0, 0.4094], ["O", "18f", 0.0434, 0.4494, 0.2559]], "relaxed_in": "PBE+D3", "starting_structure": "a measured one from the Crystallography Open Database", "before_relaxation": {"space_group": "R-3", "cell": {"a": 4.942, "c": 16.406}, "sites": [["Na", "6c", 0, 0, 0.196], ["Mg", "3a", 0, 0, 0], ["C", "6c", 0, 0, 0.41], ["O", "18f", 0.0403, 0.4657, 0.2567]]}}, "values": {"volume_Å3_per_atom": 10.52, "density_g_per_cm3": 2.73, "formation_energy_eV_per_atom": -1.941, "band_gap_eV": 4.53, "least_direct_gap_eV": 4.67, "magnetic_order": "none"}, "measured": ["Measured at an unlisted temperature: a = 4.942 Å and c = 16.406 Å (American Mineralogist 58, 211, 1973; COD 9000298). The relaxed volume is the same. In the measured cell, the relaxed fractional coordinates put every atom within 0.09 Å of its measured place."], "notes_on_the_results": {"notes": ["Relaxed Na₂Mg(CO₃)₂: space group R-3, 11 atoms in the primitive cell, 10.52 Å³ per atom, 2.73 g/cm³", "Neighbours: Na has 6 O (3 at 2.32 and 3 at 2.59 Å) [3 more O at 2.99 Å]. Mg has 6 O at 2.08 Å [MgO₆ octahedron, angles 87 to 93°]. C has 3 O at 1.29 Å. O has 1 C at 1.29 Å, 1 Mg at 2.08 Å and 2 Na at 2.32 and 2.59 Å. The shortest Na–Na distance is 3.05 Å and Na–Mg 3.25 Å.", "Formation energy: −1.941 eV per atom, from bcc Na (space group Im-3m), hcp Mg (space group P6_3/mmc), graphite (space group P6_3/mmc) and O₂ molecules.", "Magnetism: no moments survive from a start with parallel spins.", "Band gap (PBE+D3): 4.53 eV, indirect, from the zone-boundary point k = (0.5, 0, 0.5) to Γ. The least direct gap is 4.67 eV, at Γ. Here k is in the reciprocal axes of the conventional cell."]}, "run_times": {"this_calculation": ["PBE+D3 single point, 2 runs (11 atoms): 7 s (98 k-points, spin-polarised) and 8 s (432 k-points) on 4 vCPUs (Intel Xeon).", "PBE+D3 relaxation (11 atoms, 98 k-points, 7 steps): 9 s on 4 vCPUs (Intel Xeon).", "PBE+D3 single point with band energies, 2 runs (11 atoms, 81 k-points): 5 s (bands at 31 k-points) and 9 s (bands at 139 k-points) on 4 vCPUs (Intel Xeon).", "s-dftd3, D3 dispersion energies at several volumes (11 atoms): 1 s on 4 vCPUs (AMD EPYC).", "Together these used 2.6 vCPU-minutes."]}}